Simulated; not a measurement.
{"formula": "VMoTe4", "space_group": "Cm", "property": "electric field gradients and quadrupole couplings", "method": {"name": "r²SCAN+rVV10", "program": "dft", "known_error": "In our tests on 74 crystals, none a known magnet or with a U, 83 quadrupole couplings lay typically 10% from the measured ones, but small ones can be far off, and in four salts with nearly degenerate d orbitals Fe's Mössbauer splittings were mostly 1.6 to 3 times too large."}, "notes": ["The gradients are for atoms at rest. Vzz is the tensor's principal value of largest size. A coupling is the size of eQVzz/h, for the isotope's tabulated quadrupole moment Q (Stone, IAEA, INDC(NDS)-0833, 2021). A site's number counts its element's sites in the structure's order.", "Spin–orbit coupling is left out, which can move the gradients at and beside Te. In our tests it moved some heavy elements' by next to nothing, and Bi's in Bi₂Se₃ by over half.", "At Mo, Te1, Te2, Te3 and Te4, a coarser mesh of k-points may change the gradient by up to a quarter, or by 0.04 × 10²¹ V/m² where it is small.", "The gradients are those of the magnetic state, whose order, uneven filling of the orbitals or slight distortion can give a site a gradient or an asymmetry that the structure's symmetry forbids. Where it makes a site's atoms differ, the largest is given. An NQR line leaves out the hyperfine field of that order, which would split it.", "The remaining notes are on the crystal's structure and ground state.", "r²SCAN+rVV10 can give a metal moments that are too large, or that the real one lacks, and can choose the wrong order."], "caution": "Some of these results are doubtful; see the notes after them.", "values": {"sites": {"V": {"Vzz_1e21_V_per_m2": -3.63, "asymmetry": 0.4, "Vzz_axis": "towards a neighbouring Te", "isotope": "51V", "quadrupole_coupling_size_MHz": 4.57, "highest_NQR_line_MHz": 0.963}, "Mo": {"Vzz_1e21_V_per_m2": -6.73, "asymmetry": 0.97, "isotope": "95Mo", "quadrupole_coupling_size_MHz": 3.58, "highest_NQR_line_MHz": 0.951}, "Te1": {"Vzz_1e21_V_per_m2": 19.9, "asymmetry": 0.33}, "Te2": {"Vzz_1e21_V_per_m2": 12.1, "asymmetry": 0.99}, "Te3": {"Vzz_1e21_V_per_m2": 10.8, "asymmetry": 0.94}, "Te4": {"Vzz_1e21_V_per_m2": 14.7, "asymmetry": 0.78}}}, "structure": {"cell": {"a": 14.279, "b": 3.498, "c": 6.411, "beta": 110.91}, "sites": [["V", "2a", 0, 0, 0], ["Mo", "2a", 0.4864, 0, 0.6254], ["Te", "2a", 0.0963, 0, 0.465], ["Te", "2a", 0.3925, 0, 0.1564], ["Te", "2a", 0.6424, 0, 0.0126], ["Te", "2a", 0.8423, 0, 0.6199]], "relaxed_in": "r²SCAN+rVV10", "starting_structure": "a calculated one from the Alexandria database"}, "ground_state": {"method": "r²SCAN+rVV10", "program": "dft", "energy_above_hull_meV_per_atom": 93, "magnetic_order": "antiferromagnetic"}, "notes_on_the_results": {"notes": ["By Löwdin's projections, V's d orbitals hold 4.00 electrons, and dxy + dx²−y² − (dxz + dyz)/2 − dz² is −0.27, with z along the axis of Vzz. These counts move charge from anions to cations, so they compare only between sites with like neighbours, and to about 0.03 electron. A positive imbalance makes Vzz more positive, but uneven p orbitals, which aren't counted, often outweigh it.", "Where the asymmetry is near 1, Vzz's sign and axis say little.", "The remaining notes are on the crystal's structure and ground state.", "Another structure of this formula, one from OQMD in space group P-6m2, lies 23 meV per atom below the crystal."]}, "run_times": {"this_property": ["r²SCAN+rVV10 single point with electric field gradients, 2 runs (12 atoms, spin-polarised): 2.0 min (400 k-points) and 2.5 min (735 k-points) on 16 vCPUs (AMD EPYC).", "r²SCAN+rVV10 single point (12 atoms, 384 k-points, spin-polarised): 2.6 min on 16 vCPUs (AMD EPYC).", "Together these used 1.9 vCPU-hours."]}}